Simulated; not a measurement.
{"formula": "Cr5Si3", "space_group": "C2/m", "property": "relaxed structure and ground state", "method": {"name": "B3LYP", "program": "dft", "in_general": "The crystal is relaxed with density functional theory in a plane-wave PAW code, using B3LYP, a hybrid functional that was fitted to molecules, with a fifth of exact exchange, with spin. DFT starts from a learned potential's guess (PET-MAD or PET-OMat) where that lies near the starting structure, and from the starting structure too where the guess goes far. A few collinear magnetic orders are tried wherever a moment survives, and the relaxation keeps the starting symmetry unless such an order lowers it. All this is at 0 K, for perfectly ordered crystals, without zero-point energy, spin–orbit coupling, a Hubbard U or long-range dispersion forces. Here r²SCAN relaxes each crystal first and searches its magnetic orders. B3LYP then relaxes it again on a coarser k-mesh, and its energy is corrected to the usual mesh by the change that r²SCAN shows between the two. In HSE06, where we tested it, that leaves an error of about 2 meV per atom in an insulator, and up to 20 in a metal. Where both functionals give a crystal no moments and a gap of over 0.15 eV, and r²SCAN shows that the coarser mesh displaces its structure, that is corrected in the same way.", "caveats": ["In a magnetic alloy or element, B3LYP has several states of the d orbitals, and one of lower symmetry may lie below this one. In our tests in HSE06 one did in four of eight such metals, by 0.04 to 0.21 eV per atom."]}, "notes": ["B3LYP began from r²SCAN's result, and ran on a coarser k-mesh. Its energy is corrected to the usual mesh by the change that r²SCAN shows between the two, which in a metal leaves it uncertain by 5 to 20 meV per atom."], "values": {"volume_Å3_per_atom": 13.91, "density_g_per_cm3": 5.14, "formation_energy_eV_per_atom": 0.085, "band_gap_eV": 0.0, "magnetic_order": "ferrimagnetic", "net_spin_moment_μB_per_formula_unit": 0.43, "largest_atomic_spin_moment_μB": 3.19}, "structure": {"cell": {"a": 13.512, "b": 4.77, "c": 9.6, "beta": 134}, "sites": [["Cr", "4g", 0, 0.2216, 0], ["Cr", "4i", 0.0844, 0, 0.8095], ["Cr", "4i", 0.2275, 0, 0.6429], ["Cr", "4i", 0.2724, 0, 0.1885], ["Cr", "4i", 0.4247, 0, 0.6524], ["Si", "4h", 0, 0.2498, 0.5], ["Si", "4i", 0.1568, 0, 0.3176], ["Si", "4i", 0.3449, 0, 0.9954]], "relaxed_in": "B3LYP", "starting_structure": "a measured one from the Crystallography Open Database", "before_relaxation": {"space_group": "I4/mcm", "cell": {"a": 9.17, "c": 4.636}, "sites": [["Cr", "4b", 0, 0.5, 0.25], ["Cr", "16k", 0.075, 0.224, 0], ["Si", "4a", 0, 0, 0.25], ["Si", "8h", 0.165, 0.665, 0]]}}, "measured": ["Measured at an unlisted temperature, in space group I4/mcm: a = 9.170 Å and c = 4.636 Å (Dauben et al., Journal of Physical Chemistry 60, 443, 1956; COD 1527284). The relaxed volume is 14.2% larger. The relaxed crystal is less symmetric than the measured one: its cell's shape differs by strains of up to 2.0%, and its atoms are displaced by up to 0.16 Å."], "notes_on_the_results": {"notes": ["Relaxed Cr₅Si₃: space group C2/m, 16 atoms in the primitive cell, 13.91 Å³ per atom, 5.14 g/cm³", "The crystal began in space group I4/mcm with 16 atoms in the primitive cell, and lost some of that symmetry.", "Neighbours: Cr1 has 10 Cr (1 at 2.11 and 9 at 2.66 to 3.09 Å) and 4 Si (2 at 2.43 and 2 at 2.46 Å). Cr2 and Cr3 have 6 Si at 2.55 to 2.76 Å and 7 Cr at 2.60 to 3.14 Å. Cr4 has 6 Si at 2.58 to 2.73 Å and 7 Cr at 2.62 to 3.06 Å. Cr5 has 6 Si at 2.55 to 2.72 Å and 8 Cr at 2.60 to 3.22 Å. Si1 has 2 Si at 2.38 and 2.39 Å and 8 Cr (2 at 2.58, 4 at 2.62 and 2 at 2.65 Å). Si2 and Si3 have 10 Cr at 2.43 to 2.76 Å.", "Formation energy: 0.085 eV per atom, from antiferromagnetic bcc Cr (space group Im-3m) and Si (space group Fd-3m).", "Magnetism: ferrimagnetic, with a net moment of 0.43 μB per formula unit (μ₀M = 0.045 T). Spins are opposed in all of the Cr3–Cr5 pairs at 2.60 Å and in all of the Cr2–Cr4 pairs at 2.62 Å. The moments within atomic spheres, whose radii are about 0.4 of each atom's shortest bond and so grow with it, are Cr1 0.03, Cr5 3.19, Cr4 3.17, Cr2 −3.06, Cr3 −3.02 μB. This order is the lowest that a search in r²SCAN found from 91 collinear starts. In r²SCAN itself, the best order with opposed spins lies 91 meV per magnetic atom below parallel spins.", "A second start, with a U on the open shells, didn't converge in at least one of the states that were compared. So a lower state may have been missed, which can lie 0.2 eV per atom below this one. In a magnetic alloy or element, B3LYP has several states of the d orbitals, and one of lower symmetry may lie below this one. In our tests in HSE06 one did in four of eight such metals, by 0.04 to 0.21 eV per atom.", "r²SCAN had relaxed the crystal to 12.19 Å³ per atom.", "Band gap (B3LYP): none, so it is a metal."]}, "run_times": {"this_calculation": ["r²SCAN single point, 32 runs: from 9 s (16 atoms, 160 k-points, light settings) to 78 s (16 atoms, 160 k-points, spin-polarised, light settings) on 4 vCPUs, summing to 20 min.", "r²SCAN single point, 12 runs (spin-polarised): from 6 s to 43 s (both of those: 16 atoms, 160 k-points, light settings) on 16 vCPUs, summing to 5.5 min.", "r²SCAN relaxation, 2 runs (16 atoms, 192 k-points, spin-polarised): 1.9 min (9 steps) and 2.6 min (8 steps) on 4 vCPUs (Intel Xeon).", "r²SCAN relaxation, 7 runs (16 atoms, spin-polarised): from 14 s (180 k-points, 7 steps) to 60 s (192 k-points, 7 steps) on 16 vCPUs, summing to 4.3 min.", "r²SCAN relaxation, 2 runs (16 atoms, spin-polarised): 4 s (540 k-points, 2 steps) and 4 s (192 k-points, 6 steps) on one H100 GPU.", "r²SCAN single point, 5 runs (16 atoms, 160 k-points, spin-polarised, light settings): 46 s to 5.7 min each on 4 vCPUs (Intel Xeon), summing to 13 min.", "r²SCAN single point, 39 runs (16 atoms, 160 k-points, spin-polarised, light settings): 81 s to 8.5 min each on 16 vCPUs, summing to 2.4 h.", "r²SCAN single point, 11 runs (16 atoms, 160 k-points, spin-polarised, light settings): 43 s to 2.0 min each on one H100 GPU, summing to 15 min.", "r²SCAN single point, with its SCF unconverged, 26 runs (16 atoms, 160 k-points, spin-polarised, light settings): 4.8 to 27 min each on 4 vCPUs, summing to 6.2 h.", "B3LYP single point (16 atoms, 81 k-points, spin-polarised): 62 s on 16 vCPUs (AMD EPYC).", "B3LYP single point, 2 runs (16 atoms, 81 k-points, spin-polarised): 10 to 38 min each on 16 vCPUs.", "B3LYP single point, with its SCF unconverged, 2 runs (16 atoms, 81 k-points, spin-polarised): 2.5 to 2.8 min each on 16 vCPUs.", "B3LYP relaxation, 2 runs (16 atoms, spin-polarised): 42 min (72 k-points, 6 steps) and 85 min (81 k-points, 16 steps) on 16 vCPUs (AMD EPYC).", "Together these used 117 vCPU-hours and 15 min of an H100."]}}